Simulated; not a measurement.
{"series": "XPS lines: interstitial H in a stack of amorphous HfO₂ on monolayer WS₂, by its depth at interface 2, monolayer WS₂ over amorphous HfO₂", "what_changes": "its depth. The atom with the hole differs too, as each member says", "about": "These values are gathered from the members' own records, and the series may have further members that aren't given here. A pair of members is compared in the methods that have both. The methods disagree on it if two put it in opposite orders, each by more than any stated margin, and it's otherwise too close to tell if one is within that margin. Signs are counted likewise. A percentage is null where the mean size is within the margin. Agreement between methods doesn't show that they're right.", "quantities": [{"quantity": "the change that the defect makes in an atom's Hf 4f binding energy, in eV, with the defect in charge +1", "methods_and_checks": ["XPS binding energies by ΔSCF in VASP 6.6.1, with plane waves to 420 eV and PAW potentials, in the screened hybrid HSE06, the meta-GGA r²SCAN and the GGA PBEsol, each self-consistent. A binding energy is the total energy with one core electron taken from one atom, less the ground state's, with the atoms held. The valence electrons relax about the hole. The hole is spherical and has no spin, and the other core electrons are frozen, so there are no multiplets, spin–orbit splittings, satellites or widths. The structures were relaxed beforehand in our DFT code's HSE06 with D3(BJ). The runs have the one k-point (¼, ¼, ¼). The electron leaves the cell, and the hole's periodic images are removed by this study's own solution of Komsa and Pasquarello's model, with the layers' calculated optical permittivities. That leaves a lone hole at its nearest interface, with the thick layer on each side going on for ever, and with any layer of under 8.5 Å between them as it is. No layer has free carriers. That model has 0.9 Å of vacuum on each side of the monolayer, which best fitted the calculated potential about holes in such stacks. The defect has the lowest form that a search found near its site, from starts that were built by rule or proposed by learned potentials. It's named as it was built, and its bonds show what it became. Only a few of the added and near atoms have a hole. Most near ones were picked for a bond to an added atom or for the largest change of their potential in our DFT code, so they aren't typical. Each charge has the spin that a search for lower electronic states found in our DFT code, and keeps it with the hole. Of the charges that stayed at the defect, those given are up to three that HSE06 has lowest as the Fermi level crosses the gap of monolayer WS₂, with the one at its top, and the neutral one of a bare O vacancy. None under −4 was tried, and those over +4 only for some impurities and added protons. The defect's own images are removed by that model too, with static permittivities, and its cell is lined up with the clean stack at the far atoms. Each binding energy is calculated as a difference from the same line in a gas. A shift uses no measured value. The valence edge of monolayer WS₂ is the lone sheet's, at the layer's middle in the clean stack, in each functional's own bands, and a crystal's includes spin–orbit coupling. Its distance from this cell's last filled level is our DFT code's, with r²SCAN's for PBEsol. A measurement from the Fermi level is higher by that level's height over the edge. Against measurements, this study's HSE06 values (r²SCAN's at metals) were off on average by 0.32 eV (28.4%) in 55 shifts of atoms at interfaces or defects (with the right sign in 50 of the 51 of 0.3 eV or more), 0.33 eV (12.1%) in 16 shifts between layers (with the right sign in 16 of the 16 of 0.3 eV or more) and 0.42 eV (42% of a typical shift of 1 eV) in 38 lines counted from another element's or from a metal's Fermi level. Our marks are 25% with nine right signs in ten for each of the first two groups, and 0.5 eV for the third. By those, the first misses. Without GeO₂'s values, whose miss led us to change Ge's PAW file, the first group was 0.29 eV (26.6%) off, and the first misses. 49 more measured values have no calculated one. A measured peak's assignment to a bonding is itself often inferred, and some were measured on another shell, as Ga's and Ge's 3d. As a test of the frozen core, HSE06's shifts between gas molecules were set against all-electron ΔSCF in PySCF: Hf 4f was, on average over 3 shifts, 0.29 eV (21%) too large. Each value is one atom's, in one small model, and atoms of one bonding differ by a few tenths of an eV in a glass. The core is frozen but for the hole."], "members": [{"member": "interstitial H, 5.8 Å into the amorphous HfO₂ from interface 1: Hf94, 2.7 Å from the defect's centre, with bonds to seven O", "HSE06": 0.4, "r²SCAN": 0.38, "PBEsol": 0.35}, {"member": "interstitial H, 0.5 Å into the amorphous HfO₂ from interface 2: Hf81, 2.9 Å from the defect's centre, with bonds to seven O", "HSE06": 0.66, "r²SCAN": 0.62, "PBEsol": 0.58}], "agreement": {"margin": 0.1, "all methods": {"on_each_member's_sign": {"agree": 2, "disagree": 0}, "on_each_pair's_order": {"agree": 1, "disagree": 0}}, "r²SCAN against HSE06": {"on_each_member's_sign": {"agree": 2, "disagree": 0}, "on_each_pair's_order": {"agree": 1, "disagree": 0}, "mean_difference": -0.03, "mean_absolute_difference_as_percent_of_the_mean_size": 5.7, "mean_absolute_difference_in_changes_between_members_as_percent_of_their_mean_size": 7.7}, "PBEsol against HSE06": {"on_each_member's_sign": {"agree": 2, "disagree": 0}, "on_each_pair's_order": {"agree": 1, "disagree": 0}, "mean_difference": -0.065, "mean_absolute_difference_as_percent_of_the_mean_size": 12.3, "mean_absolute_difference_in_changes_between_members_as_percent_of_their_mean_size": 11.5}}}, {"quantity": "the change that the defect makes in an atom's O 1s binding energy, in eV, with the defect in charge +1", "methods_and_checks": ["XPS binding energies by ΔSCF in VASP 6.6.1, with plane waves to 420 eV and PAW potentials, in the screened hybrid HSE06, the meta-GGA r²SCAN and the GGA PBEsol, each self-consistent. A binding energy is the total energy with one core electron taken from one atom, less the ground state's, with the atoms held. The valence electrons relax about the hole. The hole is spherical and has no spin, and the other core electrons are frozen, so there are no multiplets, spin–orbit splittings, satellites or widths. The structures were relaxed beforehand in our DFT code's HSE06 with D3(BJ). The runs have the one k-point (¼, ¼, ¼). The electron leaves the cell, and the hole's periodic images are removed by this study's own solution of Komsa and Pasquarello's model, with the layers' calculated optical permittivities. That leaves a lone hole at its nearest interface, with the thick layer on each side going on for ever, and with any layer of under 8.5 Å between them as it is. No layer has free carriers. That model has 0.9 Å of vacuum on each side of the monolayer, which best fitted the calculated potential about holes in such stacks. The defect has the lowest form that a search found near its site, from starts that were built by rule or proposed by learned potentials. It's named as it was built, and its bonds show what it became. Only a few of the added and near atoms have a hole. Most near ones were picked for a bond to an added atom or for the largest change of their potential in our DFT code, so they aren't typical. Each charge has the spin that a search for lower electronic states found in our DFT code, and keeps it with the hole. Of the charges that stayed at the defect, those given are up to three that HSE06 has lowest as the Fermi level crosses the gap of monolayer WS₂, with the one at its top, and the neutral one of a bare O vacancy. None under −4 was tried, and those over +4 only for some impurities and added protons. The defect's own images are removed by that model too, with static permittivities, and its cell is lined up with the clean stack at the far atoms. Each binding energy is calculated as a difference from the same line in a gas, and put on an absolute scale by the measured O 1s at 539.9 eV in H₂O (as given in Huang, J. Chem. Theory Comput., 20, 7990, 2024). A shift uses no measured value. The valence edge of monolayer WS₂ is the lone sheet's, at the layer's middle in the clean stack, in each functional's own bands, and a crystal's includes spin–orbit coupling. Its distance from this cell's last filled level is our DFT code's, with r²SCAN's for PBEsol. A measurement from the Fermi level is higher by that level's height over the edge. Against measurements, this study's HSE06 values (r²SCAN's at metals) were off on average by 0.32 eV (28.4%) in 55 shifts of atoms at interfaces or defects (with the right sign in 50 of the 51 of 0.3 eV or more), 0.33 eV (12.1%) in 16 shifts between layers (with the right sign in 16 of the 16 of 0.3 eV or more) and 0.42 eV (42% of a typical shift of 1 eV) in 38 lines counted from another element's or from a metal's Fermi level. Our marks are 25% with nine right signs in ten for each of the first two groups, and 0.5 eV for the third. By those, the first misses. Without GeO₂'s values, whose miss led us to change Ge's PAW file, the first group was 0.29 eV (26.6%) off, and the first misses. 49 more measured values have no calculated one. A measured peak's assignment to a bonding is itself often inferred, and some were measured on another shell, as Ga's and Ge's 3d. Of the shifts in the first two groups, O's 12 were 0.50 eV (32.1%) off. As a test of the frozen core, HSE06's shifts between gas molecules were set against all-electron ΔSCF in PySCF: O 1s was, on average over 15 shifts, 0.02 eV (1%) off. Each value is one atom's, in one small model, and atoms of one bonding differ by a few tenths of an eV in a glass. The core is frozen but for the hole."], "members": [{"member": "interstitial H, 5.8 Å into the amorphous HfO₂ from interface 1: O187, bonded to the added H, with bonds to three Hf and one H", "HSE06": 2.43, "r²SCAN": 2.41, "PBEsol": 2.22}, {"member": "interstitial H, 0.5 Å into the amorphous HfO₂ from interface 2: O136, bonded to the added H, with bonds to two Hf and one H", "HSE06": 2.39, "r²SCAN": 2.37, "PBEsol": 2.17}], "agreement": {"margin": 0.1, "all methods": {"on_each_member's_sign": {"agree": 2, "disagree": 0}, "on_each_pair's_order": {"agree": 0, "disagree": 0, "too_close_to_tell": 1}}, "r²SCAN against HSE06": {"on_each_member's_sign": {"agree": 2, "disagree": 0}, "on_each_pair's_order": {"agree": 0, "disagree": 0, "too_close_to_tell": 1}, "mean_difference": -0.02, "mean_absolute_difference_as_percent_of_the_mean_size": 0.8, "mean_absolute_difference_in_changes_between_members_as_percent_of_their_mean_size": null}, "PBEsol against HSE06": {"on_each_member's_sign": {"agree": 2, "disagree": 0}, "on_each_pair's_order": {"agree": 0, "disagree": 0, "too_close_to_tell": 1}, "mean_difference": -0.215, "mean_absolute_difference_as_percent_of_the_mean_size": 8.9, "mean_absolute_difference_in_changes_between_members_as_percent_of_their_mean_size": null}}}]}